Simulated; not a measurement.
{"formula": "Sr2YAlTe5", "space_group": "Cmc2_1", "property": "orbital make-up of the electronic states", "method": {"name": "r²SCAN+rVV10, with Löwdin's projections of the states", "program": "our DFT code", "known_error": "In our tests on 61 crystals, our DFT code and VASP agreed within 0.05 eV on a centre and 1 point on a share nine times in ten, but another choice of orbitals often changes a share by 10 to 60% of itself, and typically moves a centre by 0.1 eV, or by 0.3 for an early metal's d and 0.7 for a metal's p."}, "notes": ["Our DFT code projects the states on free atoms' orbitals, made orthogonal by Löwdin's method, and our own script averages over energy, so counts and shares are approximate.", "A shell's centre is the mean energy of the middle 80% of its filled states, over all its element's atoms, and its marks are the means around their 10% and 90% points. Its count includes its share of the bonds, so a formally empty shell has one too.", "Energies are from the valence-band top, and states are counted down to −17 eV. A shell may have gaps between its marks, so its centre is a mean and needn't be a level. Weight in a distant band can pull a mark far out, and the centre too.", "The shares of the highest filled and the lowest empty state are means over any states that are degenerate with them. Those within 0.3 eV can differ, since a flatter band nearby can outweigh that state.", "The rest of the states lies in shells that aren't named, such as most elements' outer s, or in no orbital, as between the atoms. Most metals' empty p shells aren't projected on, so their neighbours' counts and shares take in part of that weight.", "The empty d shell of Sr is projected on for the shares, and not for the counts.", "The d shells of Sr and Y are wide enough to take in part of the neighbours' states, so their weight in the filled states can be too high.", "These states are calculated without spin–orbit coupling, which would split Te 5p.", "The remaining notes are on the crystal's structure and ground state.", "The gap in r²SCAN+rVV10 is typically 20 to 30% too narrow, by our tests.", "With spin–orbit coupling a gap in r²SCAN+rVV10 is usually too narrow, so it needn't be nearer the real one than the gap without."], "values": {"filled_shells": {"Y 4d": {"electrons_per_atom": 1.8, "centre_eV": null, "lower_mark_eV": null, "upper_mark_eV": -1.0}, "Al 3p": {"electrons_per_atom": 1.9, "centre_eV": null, "lower_mark_eV": null, "upper_mark_eV": -1.7}, "Te 5s": {"electrons_per_atom": 1.8, "centre_eV": -10.39, "lower_mark_eV": -11.2, "upper_mark_eV": -8.2}, "Te 5p": {"electrons_per_atom": 4.9, "centre_eV": -1.87, "lower_mark_eV": -3.6, "upper_mark_eV": -0.6}}, "shares_within_0.3_eV_of_the_valence_band_top_percent": {"Te 5p": 91, "Sr 4d": 3, "Y 4d": 3, "Al 3p": 1, "Te 5s": 1, "the rest": 2}, "shares_within_0.3_eV_of_the_conduction_band_bottom_percent": {"Y 4d": 46, "Sr 4d": 18, "Te 5p": 10, "Al 3p": 8, "Te 5s": 2, "the rest": 15}, "shares_of_the_highest_filled_state_percent": {"Te 5p": 94, "Y 4d": 2, "Sr 4d": 1, "Te 5s": 1, "the rest": 2}, "shares_of_the_lowest_empty_state_percent": {"Y 4d": 53, "Sr 4d": 30, "Te 5p": 6, "Al 3p": 3, "Te 5s": 1, "the rest": 7}}, "structure": {"cell": {"a": 4.361, "b": 19.802, "c": 13.788}, "sites": [["Sr", "4a", 0, 0.1196, 0], ["Sr", "4a", 0, 0.1237, 0.3566], ["Y", "4a", 0, 0.2044, 0.6563], ["Al", "4a", 0, 0.4393, 0.255], ["Te", "4a", 0, 0.0429, 0.6451], ["Te", "4a", 0, 0.2945, 0.0046], ["Te", "4a", 0, 0.3124, 0.3172], ["Te", "4a", 0, 0.3554, 0.6767], ["Te", "4a", 0, 0.5014, 0.4177]], "relaxed_in": "r²SCAN+rVV10", "starting_structure": "a calculated one from the Alexandria database"}, "ground_state": {"method": "r²SCAN+rVV10", "program": "our DFT code", "energy_above_hull_meV_per_atom": 9, "magnetic_order": "none"}, "notes_on_the_results": {"notes": ["Part of Y 4d lies far down, among the s bands, which pull its lower mark down to −9.0 eV, and can pull its centre too, which comes out at −2.54 eV, so neither is given as a value.", "Part of Al 3p lies far down, among the s bands, which pull its lower mark down to −10.9 eV, and can pull its centre too, which comes out at −4.91 eV, so neither is given as a value."]}, "run_times": {"this_property": ["Our DFT code, r²SCAN+rVV10 single point with density of states, 2 runs (18 atoms, 108 k-points, 676-point k-mesh for the density of states): 3.0 to 3.8 min each on 16 vCPUs (AMD EPYC).", "Of these, the runs added for the analysis of the shells (methods run: r²SCAN+rVV10) used 61 vCPU-minutes.", "Of these, the runs added for the analysis of the band edges (methods run: r²SCAN+rVV10) used 49 vCPU-minutes.", "A calculation may also rest on runs that weren't added for it."]}}